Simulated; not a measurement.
{"material": "amorphous Be₀.₉Ta₀.₁O₁.₁₅ on 4H-SiC", "family": "amorphous insulators on GaN and silicon carbide", "design": {"channel": "4H-SiC", "host": "Be", "guest": "Ta", "share": 0.1, "nitrogen": 0}, "what": "one cell of amorphous Be₀.₉Ta₀.₁O₁.₁₅", "formula": "Be59Ta6O74", "method": "Quenched from the melt with the learned potential PET-MAD, which also gave the vibrations, and relaxed with its cell in r²SCAN (our DFT code). The gap with vibrations is from one snapshot, so its difference from the gap at rest is noisy. A gap is at Γ. It passes over one filled level for every 20 anions, and up to as many empty ones that are spread over fewer than ten atoms. The optical permittivity is from r²SCAN in VASP.", "check_against_measurements": {"summary": "Barriers for holes were compared with 18 photoemission values from three groups, mostly of simple oxides on GaN. A change of insulator within one group's values was 0.63 eV off, against 1.03 eV for predicting no change, but among the metal oxides alone it was hardly better than predicting no change. Barriers for electrons failed the same check (1.6 eV off, no better than no change), and oxynitrides, the interface's own dipole and the other properties are unchecked.", "properties": {"barrier for holes": {"bar": "missed, with an error in a change of 0.63 eV, where 0.5 was allowed and predicting no change gives 1.03", "least_change_taken_as_resolved": "0.65 eV"}}, "failed": {"barrier for electrons": "an error in a change of 1.63 eV, against a bar of 0.50 and 1.60 for predicting no change"}}, "known_limit": "Against 12 measured cases on GaN and SiC, ten of this method's conduction edges were within about 0.8 eV, as often high as low. MgO's was about 3 eV too low, and that of an oxide of Al and Ti 1.5 eV too high. So a change in the barrier for electrons between insulators was no better than predicting none.", "caveats": ["By our own rule, a cell is partly crystallised if its cations' strongest Bragg peak is over half a perfect crystal's. Glassy ones have 0.15 to 0.4 of it, and some lie between.", "The hybrid's gaps of these glasses can miss those of real films by about 2 eV either way. Silica's is 9.9 eV against a measured 8.9 (Afanas'ev and Stesmans, 2000), and MgO's barriers on GaN are 2.3 eV for holes and 0.1 for electrons, against a measured 1.2 and 2.8 (Supardan and colleagues, 2019)."], "quench_ps": 14.7, "partly_crystallised": false, "density_g_cm3": 3.368, "optical_permittivity_zz": 2.801, "gap_ev": {"r2scan": 4.775, "hse06": 5.983, "dielectric_dependent_pbe0": 7.847, "dielectric_dependent_pbe0_with_vibrations": 7.372}, "cations": {"Be": {"anions_around": 3.475, "median_bond_angstrom": 1.596}, "Ta": {"anions_around": 5.333, "median_bond_angstrom": 1.951}}, "largest_force_left_ev_angstrom": 0.044, "structure_from_learned_potential": {"lattice_angstrom": [[11.13, 0.0, 0.0], [0.0, 11.13, 0.0], [0.0, 0.0, 11.13]], "sites_fractional": [["O", 0.8867, 0.8599, 0.3622], ["Be", 0.5036, 0.536, 0.1943], ["O", 0.5792, 0.199, 0.5947], ["O", 0.0385, 0.8963, 0.5901], ["Be", 0.1673, 0.8416, 0.3035], ["O", 0.6437, 0.9733, 0.6017], ["Be", 0.7206, 0.4811, 0.6889], ["Be", 0.5963, 0.6971, 0.7606], ["Be", 0.7202, 0.1917, 0.394], ["O", 0.3162, 0.7203, 0.9528], ["Be", 0.5829, 0.0796, 0.6735], ["O", 0.7501, 0.5885, 0.9791], ["O", 0.2764, 0.3192, 0.9042], ["O", 0.4926, 0.6226, 0.4379], ["Be", 0.7522, 0.0378, 0.5417], ["O", 0.9942, 0.2996, 0.3289], ["Be", 0.4009, 0.817, 0.8952], ["Be", 0.1812, 0.5628, 0.5472], ["Be", 0.7339, 0.4294, 0.4571], ["O", 0.0809, 0.7575, 0.3799], ["Be", 0.5077, 0.3131, 0.6298], ["O", 0.4679, 0.7961, 0.248], ["Be", 0.0292, 0.0674, 0.905], ["O", 0.4208, 0.0418, 0.1912], ["Be", 0.9527, 0.7075, 0.0343], ["O", 0.6535, 0.7866, 0.0735], ["Ta", 0.0037, 0.5668, 0.7864], ["O", 0.5949, 0.2217, 0.3472], ["Be", 0.9711, 0.8047, 0.2575], ["O", 0.2266, 0.9382, 0.0513], ["O", 0.6284, 0.5805, 0.1765], ["O", 0.696, 0.9404, 0.9312], ["Be", 0.3529, 0.2413, 0.9839], ["Ta", 0.0863, 0.2511, 0.6978], ["O", 0.4505, 0.3498, 0.5035], ["Be", 0.0976, 0.9755, 0.6865], ["Ta", 0.3083, 0.4378, 0.7905], ["Be", 0.546, 0.4488, 0.8439], ["Be", 0.393, 0.6121, 0.9902], ["O", 0.5365, 0.0698, 0.803], ["Be", 0.7292, 0.2957, 0.852], ["Be", 0.5846, 0.2934, 0.0386], ["O", 0.4649, 0.8885, 0.0262], ["Be", 0.6481, 0.0771, 0.9038], ["Be", 0.1659, 0.8063, 0.1048], ["Be", 0.4788, 0.1353, 0.0961], ["O", 0.6847, 0.4401, 0.3364], ["O", 0.7659, 0.0607, 0.4029], ["O", 0.4118, 0.1126, 0.4438], ["O", 0.0233, 0.0688, 0.0434], ["O", 0.7886, 0.2942, 0.4745], ["Be", 0.5096, 0.2128, 0.4611], ["O", 0.3798, 0.1037, 0.9792], ["O", 0.3332, 0.9286, 0.8338], ["O", 0.8594, 0.4682, 0.1609], ["Be", 0.0008, 0.842, 0.4672], ["O", 0.8372, 0.3595, 0.9561], ["Be", 0.5816, 0.8599, 0.561], ["Be", 0.9429, 0.835, 0.6768], ["Be", 0.795, 0.3272, 0.0959], ["Be", 0.8132, 0.7336, 0.4046], ["Be", 0.9406, 0.6243, 0.5198], ["O", 0.0912, 0.9527, 0.8456], ["Be", 0.7667, 0.8854, 0.054], ["O", 0.2271, 0.3373, 0.6717], ["O", 0.7554, 0.1501, 0.8524], ["O", 0.5232, 0.7711, 0.8498], ["O", 0.0515, 0.574, 0.5967], ["Ta", 0.4047, 0.9791, 0.3532], ["O", 0.768, 0.9732, 0.1712], ["Ta", 0.3865, 0.4984, 0.4528], ["O", 0.4041, 0.6018, 0.1269], ["Be", 0.5347, 0.8286, 0.1303], ["Be", 0.8233, 0.0737, 0.7561], ["O", 0.4624, 0.384, 0.7343], ["O", 0.3094, 0.5363, 0.6062], ["O", 0.8682, 0.7437, 0.573], ["Be", 0.542, 0.7553, 0.3704], ["O", 0.1892, 0.5706, 0.8281], ["Be", 0.9296, 0.2882, 0.4514], ["O", 0.2489, 0.9362, 0.3617], ["Ta", 0.0713, 0.3783, 0.2078], ["O", 0.8141, 0.1248, 0.628], ["O", 0.7432, 0.7444, 0.7921], ["O", 0.0961, 0.7525, 0.9933], ["O", 0.9211, 0.7055, 0.1731], ["O", 0.8676, 0.9367, 0.7566], ["O", 0.1476, 0.099, 0.6719], ["O", 0.6256, 0.5535, 0.7801], ["O", 0.4352, 0.2792, 0.0946], ["O", 0.9978, 0.1848, 0.8436], ["Be", 0.4175, 0.0374, 0.8568], ["O", 0.616, 0.7332, 0.6159], ["Be", 0.681, 0.6515, 0.0751], ["O", 0.9672, 0.5758, 0.9557], ["Be", 0.1038, 0.9851, 0.1083], ["Be", 0.803, 0.9657, 0.3077], ["Be", 0.7451, 0.6092, 0.8434], ["O", 0.6044, 0.3404, 0.9121], ["O", 0.8862, 0.8282, 0.9727], ["O", 0.6127, 0.1362, 0.0501], ["O", 0.4931, 0.8668, 0.4538], ["Be", 0.7537, 0.2502, 0.6164], ["O", 0.677, 0.7309, 0.4002], ["O", 0.7355, 0.3439, 0.7141], ["O", 0.003, 0.288, 0.5636], ["O", 0.0308, 0.3011, 0.0604], ["O", 0.8327, 0.1966, 0.1345], ["Be", 0.0112, 0.8305, 0.893], ["Be", 0.7965, 0.8633, 0.8557], ["O", 0.6592, 0.3507, 0.1437], ["Be", 0.6045, 0.343, 0.2802], ["O", 0.4241, 0.5148, 0.9012], ["Be", 0.5892, 0.8483, 0.947], ["O", 0.6994, 0.52, 0.553], ["Be", 0.1933, 0.6781, 0.9194], ["Be", 0.8528, 0.4983, 0.0088], ["Be", 0.733, 0.101, 0.1214], ["O", 0.0045, 0.7439, 0.7779], ["O", 0.0313, 0.3921, 0.8069], ["O", 0.8894, 0.61, 0.3905], ["Be", 0.7533, 0.7438, 0.6541], ["Be", 0.9227, 0.5843, 0.2478], ["Be", 0.6327, 0.6356, 0.5038], ["O", 0.23, 0.7353, 0.2178], ["Be", 0.3638, 0.7125, 0.1954], ["O", 0.2285, 0.56, 0.4066], ["Be", 0.9571, 0.1801, 0.0858], ["Be", 0.3686, 0.35, 0.1964], ["Be", 0.7177, 0.4769, 0.2082], ["O", 0.4489, 0.4315, 0.2793], ["Be", 0.2185, 0.9384, 0.905], ["Be", 0.1492, 0.6407, 0.3134], ["O", 0.0684, 0.5441, 0.2421], ["Be", 0.3651, 0.9837, 0.0659], ["Be", 0.968, 0.315, 0.9138], ["O", 0.2326, 0.3433, 0.2169], ["O", 0.0736, 0.8886, 0.199], ["O", 0.8441, 0.5468, 0.7448]]}, "structure_after_r2scan": {"lattice_angstrom": [[11.263, 0.263, 0.207], [0.263, 11.245, -0.069], [0.207, -0.069, 10.916]], "sites_fractional": [["O", 0.8744, 0.8543, 0.3644], ["Be", 0.5017, 0.5486, 0.1834], ["O", 0.5635, 0.1907, 0.5875], ["O", 0.0389, 0.8921, 0.592], ["Be", 0.161, 0.8425, 0.3119], ["O", 0.6534, 0.9722, 0.6062], ["Be", 0.728, 0.4795, 0.6886], ["Be", 0.6028, 0.6968, 0.761], ["Be", 0.7249, 0.1883, 0.3998], ["O", 0.3095, 0.7313, 0.9284], ["Be", 0.5805, 0.0816, 0.6725], ["O", 0.7497, 0.5867, 0.9831], ["O", 0.2819, 0.3248, 0.9098], ["O", 0.4929, 0.6268, 0.4513], ["Be", 0.7598, 0.0356, 0.5454], ["O", 1.0, 0.2959, 0.3231], ["Be", 0.4013, 0.8261, 0.8904], ["Be", 0.1785, 0.5618, 0.5452], ["Be", 0.7352, 0.4229, 0.4579], ["O", 0.0722, 0.7559, 0.3805], ["Be", 0.5012, 0.3105, 0.6174], ["O", 0.4588, 0.8001, 0.2578], ["Be", 0.0325, 0.0652, 0.9043], ["O", 0.4161, 0.0406, 0.1968], ["Be", 0.952, 0.7071, 0.0381], ["O", 0.6489, 0.7871, 0.0796], ["Ta", 0.0046, 0.5626, 0.7872], ["O", 0.6043, 0.2141, 0.3411], ["Be", 0.972, 0.8041, 0.2638], ["O", 0.2242, 0.938, 0.0536], ["O", 0.6284, 0.581, 0.185], ["O", 0.69, 0.9383, 0.9344], ["Be", 0.3514, 0.2453, 0.9924], ["Ta", 0.0958, 0.2454, 0.6941], ["O", 0.4537, 0.3533, 0.4884], ["Be", 0.0998, 0.9699, 0.6826], ["Ta", 0.3095, 0.4362, 0.7877], ["Be", 0.545, 0.451, 0.8369], ["Be", 0.399, 0.6314, 0.9682], ["O", 0.5365, 0.0743, 0.8072], ["Be", 0.7256, 0.2912, 0.846], ["Be", 0.5777, 0.2943, 0.0371], ["O", 0.4577, 0.8869, 0.029], ["Be", 0.6452, 0.0769, 0.9065], ["Be", 0.1626, 0.8074, 0.1071], ["Be", 0.4748, 0.1351, 0.103], ["O", 0.683, 0.4288, 0.3373], ["O", 0.7721, 0.0601, 0.4063], ["O", 0.4047, 0.1173, 0.4374], ["O", 0.0226, 0.0677, 0.0449], ["O", 0.7976, 0.2897, 0.4726], ["Be", 0.5075, 0.206, 0.4523], ["O", 0.3764, 0.1078, 0.9886], ["O", 0.3375, 0.941, 0.8324], ["O", 0.8634, 0.4773, 0.1676], ["Be", 0.9827, 0.8294, 0.48], ["O", 0.8385, 0.3599, 0.9543], ["Be", 0.5889, 0.8646, 0.5636], ["Be", 0.9493, 0.8318, 0.6846], ["Be", 0.784, 0.3118, 0.0768], ["Be", 0.8056, 0.7289, 0.381], ["Be", 0.9386, 0.623, 0.5197], ["O", 0.0941, 0.9469, 0.8442], ["Be", 0.76, 0.883, 0.0588], ["O", 0.2388, 0.3207, 0.6742], ["O", 0.7528, 0.1475, 0.8552], ["O", 0.5244, 0.7687, 0.8535], ["O", 0.0487, 0.5696, 0.5939], ["Ta", 0.3955, 0.9762, 0.3598], ["O", 0.7612, 0.9727, 0.1736], ["Ta", 0.3895, 0.5053, 0.4487], ["O", 0.4224, 0.6309, 0.1059], ["Be", 0.5255, 0.8258, 0.134], ["Be", 0.8238, 0.0677, 0.759], ["O", 0.4677, 0.3889, 0.7247], ["O", 0.2995, 0.5279, 0.6075], ["O", 0.8796, 0.7484, 0.5793], ["Be", 0.5369, 0.7571, 0.3781], ["O", 0.1861, 0.5662, 0.8307], ["Be", 0.9382, 0.285, 0.4486], ["O", 0.2429, 0.9321, 0.3705], ["Ta", 0.0665, 0.3817, 0.2005], ["O", 0.8243, 0.119, 0.6289], ["O", 0.7457, 0.7421, 0.7965], ["O", 0.094, 0.7522, 0.9976], ["O", 0.9208, 0.7088, 0.1786], ["O", 0.8681, 0.9324, 0.763], ["O", 0.149, 0.0904, 0.6618], ["O", 0.6304, 0.5539, 0.7812], ["O", 0.4358, 0.2837, 0.0994], ["O", 0.0036, 0.1824, 0.8414], ["Be", 0.4168, 0.0453, 0.8603], ["O", 0.6257, 0.7376, 0.6174], ["Be", 0.679, 0.6524, 0.0818], ["O", 0.9661, 0.5754, 0.9609], ["Be", 0.1011, 0.9861, 0.1143], ["Be", 0.7992, 0.9628, 0.3087], ["Be", 0.7473, 0.6063, 0.8457], ["O", 0.6019, 0.3418, 0.9086], ["O", 0.8824, 0.8261, 0.9771], ["O", 0.6086, 0.1368, 0.0536], ["O", 0.4947, 0.8742, 0.4635], ["Be", 0.7939, 0.2519, 0.6171], ["O", 0.6725, 0.727, 0.3941], ["O", 0.7479, 0.3419, 0.7115], ["O", 0.0038, 0.2869, 0.5654], ["O", 0.0269, 0.2973, 0.0564], ["O", 0.8268, 0.1915, 0.1298], ["Be", 0.0104, 0.829, 0.8972], ["Be", 0.7955, 0.8599, 0.8601], ["O", 0.6597, 0.3519, 0.1357], ["Be", 0.6277, 0.3279, 0.2731], ["O", 0.4199, 0.5191, 0.8919], ["Be", 0.5873, 0.8474, 0.9499], ["O", 0.7057, 0.5196, 0.552], ["Be", 0.1908, 0.681, 0.9119], ["Be", 0.8538, 0.4982, 0.015], ["Be", 0.7281, 0.0989, 0.1229], ["O", 0.009, 0.739, 0.7824], ["O", 0.0369, 0.3893, 0.8069], ["O", 0.8864, 0.6094, 0.3913], ["Be", 0.7598, 0.7509, 0.6563], ["Be", 0.9256, 0.5862, 0.2478], ["Be", 0.6367, 0.636, 0.5055], ["O", 0.2285, 0.7358, 0.2168], ["Be", 0.3625, 0.7217, 0.1944], ["O", 0.2297, 0.5687, 0.407], ["Be", 0.9557, 0.1805, 0.0888], ["Be", 0.361, 0.3648, 0.1936], ["Be", 0.7208, 0.4788, 0.2122], ["O", 0.4248, 0.4617, 0.2682], ["Be", 0.2204, 0.9344, 0.9039], ["Be", 0.1479, 0.6405, 0.3122], ["O", 0.0706, 0.5454, 0.2411], ["Be", 0.3593, 0.9867, 0.071], ["Be", 0.9703, 0.3126, 0.9119], ["O", 0.2276, 0.3466, 0.2052], ["O", 0.0693, 0.8914, 0.2057], ["O", 0.8486, 0.543, 0.7454]]}, "run_times": ["r²SCAN and HSE06 on the channel's crystal in our DFT code (8 atoms): 8 s on 16 vCPUs (Intel Xeon).", "melt, quench and vibrations of the glass with PET-MAD, 6 runs (139 atoms): 3,179 to 5,063 s each on 4 vCPUs (AMD EPYC).", "r²SCAN relaxation of the glass in our DFT code, 6 runs (139 atoms): 66 to 471 s each on 16 vCPUs (AMD EPYC, Intel Xeon).", "levels of the glass in our DFT code, once with HSE06 and twice with dielectric-dependent PBE0, 6 runs (139 atoms): 142 to 279 s each on 16 vCPUs (AMD EPYC, Intel Xeon).", "melt and quench of the insulator on the channel with PET-MAD, 10 runs (309 atoms): 1,184 to 1,861 s each on 16 vCPUs (AMD EPYC, Intel Xeon).", "r²SCAN relaxation of the stack in our DFT code, 10 runs (405 atoms): 203 to 634 s each on 16 vCPUs (Intel Xeon)."]}